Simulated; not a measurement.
{"material": "amorphous Zn₅₅Sn₂₁Ga₁₃Al₁₁ oxide", "family": "amorphous oxide semiconductors", "design": {"base": "Zn", "second": "Ga", "second_percent": 13, "third": "Sn", "third_percent": 21, "fourth": "Al", "fourth_percent": 11}, "nominal_atomic_percent": {"Al": 4.72, "Ga": 5.58, "O": 57.08, "Sn": 9.01, "Zn": 23.61}, "method": "One cell of this glass, which learned potentials quenched from the melt and DFT then relaxed. One cell's values scatter about the glass's. Springs kept the hot anions from pairing. So fast a quench leaves more disorder than a real glass has, and the composition may really crystallise or unmix. VASP then calculated the cells in r²SCAN+rVV10 at one k-point, without spin. A cell counts as relaxed if no force is over 0.15 eV/Å. A learned potential proposes how the ions follow a strain or a field, and directions in which it slides are pinned. That can leave one cell's modulus a fifth too high. The moduli are Voigt's averages, an upper bound. Neighbours are counted within 1.32 times the cation's usual distance to its three nearest anions, and their means are over the cations. The mean bond length averages each kind of bond's median. The formation energy is from the elements' crystals and molecules, whose runs had their own cutoff and k-meshes, with no correction. The electrons' responses are plain r²SCAN's. ε∞ is from our DFT code, by perturbation theory on a 3×3×3 mesh, with the cells as VASP had relaxed them. The ions' part of κ is VASP's, with Born charges from a finite field at one k-point. The spectrum is VASP's, of independent electrons on a 3×3×3 mesh, with the empty bands raised by HSE06's shift. Tauc's line is fitted where α is 30,000 to 200,000 per cm, and no gap is given where it ends well below the cells' lowest transitions. The index is at 633 nm, from our DFT code's ε∞, with that spectrum's dispersion.", "check_against_measurements": {"summary": "Against measurements on dense films and bulk glasses of oxides and oxynitrides, this method's mean error, and its root-mean-square error in a change, were: density 1% low and 5% (45 cases); Young's modulus 18% low and 21% (29 cases); index 1% high and 3% (34 cases); dielectric constant κ 3% low and 37% (76 cases); Tauc gap 13% low and 23% (31 cases, and 1 with no value). Over amorphous materials of all sorts, they were 1% high and 2% for 50 bond lengths, and 1% high and 13% for 53 coordination numbers. No formation energy or thermal conductivity was compared. Those cases had ε∞ from VASP's finite field at one k-point, so the index and κ with our DFT code's ε∞ haven't been compared with measurements.", "properties": {"density": {"bar": "met", "least_change_taken_as_resolved": "12%"}, "Young's modulus": {"bar": "missed, with an error in a change of 21% (23% among films), against a bar of 11% and 64% for predicting no change", "least_change_taken_as_resolved": "26%"}, "refractive index": {"bar": "missed, with an error in a change of 4.1% among films, against a bar of 3.5% and 19% for predicting no change", "least_change_taken_as_resolved": "7%"}, "dielectric constant κ": {"bar": "missed, with an error in a change of 37% (45% among films), against a bar of 15% and 90% for predicting no change", "least_change_taken_as_resolved": "57%"}, "mean bond length": {"bar": "missed, with an error in a change of 2.7% among films, against a bar of 2% and 22% for predicting no change", "least_change_taken_as_resolved": "4%"}, "mean coordination number": {"bar": "missed, with an error in a change of 13% (15% among films), against a bar of 10% and 69% for predicting no change", "least_change_taken_as_resolved": "17%"}}}, "atoms_in_the_cell": {"Al": 5, "Ga": 5, "O": 56, "Sn": 9, "Zn": 23}, "density_g_per_cm3": 5.677, "youngs_modulus_gpa": 112.67, "mean_coordination": 4.69, "mean_bond_length_angstrom": 1.98, "formation_energy_ev_per_atom": -1.897, "static_dielectric_constant": 16.524, "refractive_index": 2.022, "bulk_modulus_gpa": 112.8, "shear_modulus_gpa": 42.245, "electronic_dielectric_constant": 3.933, "hse06_gap_between_levels_at_gamma_ev": 2.811, "failures": [], "structure_from_the_learned_potential": {"cubic_cell_side_angstrom": 10.519, "positions_angstrom": {"Al": [[4.114, 8.381, 2.543], [1.082, 7.746, 3.655], [0.906, 3.056, 3.568], [8.898, 8.445, 4.642], [8.984, 6.791, 10.044]], "Ga": [[3.806, 7.344, 5.598], [4.934, 4.543, 6.97], [4.532, 5.686, 0.959], [1.88, 8.523, 7.892], [10.305, 3.317, 6.414]], "O": [[7.93, 7.899, 0.478], [8.198, 2.703, 1.842], [4.322, 8.785, 4.241], [7.771, 2.02, 4.689], [6.353, 5.342, 7.817], [1.609, 9.472, 4.307], [4.957, 6.826, 2.386], [0.616, 10.045, 0.956], [8.679, 7.035, 8.363], [3.716, 6.492, 10.026], [4.144, 0.815, 8.378], [8.231, 5.575, 2.474], [6.389, 0.627, 10.381], [8.821, 10.048, 9.55], [9.23, 10.135, 4.97], [4.803, 1.391, 3.794], [3.575, 5.77, 6.906], [2.429, 1.031, 6.005], [0.827, 3.417, 1.853], [2.629, 1.15, 1.607], [4.863, 9.526, 1.475], [9.682, 2.074, 9.657], [4.448, 2.502, 0.438], [7.774, 8.351, 6.263], [5.511, 10.402, 6.074], [10.217, 1.564, 6.797], [6.164, 5.584, 0.161], [6.601, 2.263, 7.51], [0.397, 1.384, 3.821], [1.55, 3.681, 7.068], [7.381, 8.122, 3.696], [5.525, 6.684, 5.308], [3.401, 8.651, 6.831], [0.618, 6.071, 2.869], [6.031, 8.536, 8.851], [9.995, 8.442, 3.056], [9.108, 5.061, 10.469], [4.116, 3.463, 8.305], [2.344, 6.671, 4.666], [9.438, 4.413, 7.594], [10.138, 7.233, 5.216], [0.557, 9.687, 7.372], [0.019, 7.326, 0.247], [2.465, 3.721, 4.154], [2.414, 7.95, 2.227], [8.441, 0.046, 1.821], [7.806, 5.342, 5.001], [5.035, 3.453, 5.52], [1.495, 4.531, 10.067], [10.287, 3.885, 4.667], [3.422, 4.49, 1.76], [6.02, 4.32, 2.877], [1.846, 1.841, 9.468], [7.134, 3.127, 9.906], [1.235, 6.816, 7.927], [2.559, 9.039, 9.516]], "Sn": [[0.542, 0.163, 5.585], [6.066, 1.715, 5.598], [2.43, 3.0, 0.638], [6.573, 6.266, 3.554], [2.699, 2.101, 7.673], [7.465, 4.366, 1.028], [9.507, 8.958, 1.186], [5.458, 2.077, 9.269], [8.243, 1.327, 0.259]], "Zn": [[2.126, 0.131, 10.388], [10.063, 6.667, 7.078], [4.636, 0.914, 1.784], [3.672, 10.486, 4.923], [2.432, 5.472, 3.055], [6.316, 9.153, 0.236], [1.974, 7.805, 0.33], [5.564, 6.683, 9.108], [7.293, 6.486, 6.54], [6.213, 8.873, 5.091], [8.849, 0.881, 3.52], [4.769, 9.599, 7.859], [4.38, 3.344, 3.578], [7.709, 3.678, 3.828], [7.682, 3.823, 8.11], [2.509, 5.581, 8.711], [7.951, 8.9, 8.177], [10.34, 3.826, 9.322], [9.601, 5.669, 4.05], [0.246, 5.29, 1.149], [2.227, 4.923, 5.726], [1.34, 0.069, 2.646], [10.121, 0.547, 8.512]]}}, "structure_relaxed_by_dft": {"cubic_cell_side_angstrom": 10.495, "positions_angstrom": {"Al": [[4.104, 8.36, 2.535], [1.094, 7.736, 3.636], [0.894, 3.043, 3.559], [8.88, 8.418, 4.644], [8.967, 6.777, 10.016]], "Ga": [[3.803, 7.331, 5.584], [4.93, 4.566, 6.913], [4.524, 5.649, 0.974], [1.865, 8.491, 7.875], [10.26, 3.318, 6.388]], "O": [[7.917, 7.875, 0.483], [8.2, 2.69, 1.851], [4.328, 8.755, 4.234], [7.766, 2.005, 4.693], [6.336, 5.337, 7.81], [1.619, 9.455, 4.306], [4.925, 6.792, 2.409], [0.553, 10.112, 0.951], [8.643, 7.019, 8.339], [3.676, 6.473, 10.035], [4.137, 0.826, 8.356], [8.229, 5.576, 2.464], [6.36, 0.64, 10.374], [8.783, 10.038, 9.518], [9.208, 10.107, 4.966], [4.808, 1.38, 3.774], [3.551, 5.779, 6.902], [2.417, 1.042, 5.988], [0.814, 3.391, 1.845], [2.646, 1.137, 1.599], [4.861, 9.492, 1.47], [9.668, 2.081, 9.648], [4.439, 2.527, 0.422], [7.745, 8.342, 6.241], [5.494, 10.386, 6.067], [10.19, 1.568, 6.786], [6.153, 5.58, 0.164], [6.589, 2.271, 7.485], [0.391, 1.376, 3.818], [1.526, 3.688, 7.063], [7.367, 8.085, 3.69], [5.5, 6.603, 5.306], [3.381, 8.648, 6.804], [0.634, 6.064, 2.847], [6.012, 8.516, 8.831], [9.98, 8.42, 3.058], [9.094, 5.05, 10.442], [4.106, 3.475, 8.263], [2.333, 6.661, 4.649], [9.412, 4.436, 7.567], [10.115, 7.209, 5.217], [0.55, 9.674, 7.369], [0.029, 7.327, 0.232], [2.442, 3.707, 4.16], [2.4, 7.967, 2.216], [8.383, 0.026, 1.822], [7.795, 5.316, 4.997], [5.03, 3.459, 5.473], [1.499, 4.52, 10.054], [10.235, 3.875, 4.634], [3.415, 4.448, 1.784], [6.025, 4.297, 2.837], [1.831, 1.828, 9.442], [7.121, 3.128, 9.888], [1.223, 6.779, 7.924], [2.564, 9.009, 9.494]], "Sn": [[0.537, 0.166, 5.577], [6.047, 1.72, 5.577], [2.416, 2.976, 0.636], [6.557, 6.23, 3.56], [2.688, 2.105, 7.655], [7.451, 4.353, 1.032], [9.493, 8.935, 1.192], [5.447, 2.088, 9.238], [8.231, 1.313, 0.259]], "Zn": [[2.104, 0.107, 10.371], [10.034, 6.591, 7.071], [4.664, 0.914, 1.757], [3.651, 10.452, 4.918], [2.441, 5.456, 3.06], [6.321, 9.132, 0.241], [2.02, 7.705, 0.303], [5.546, 6.674, 9.1], [7.286, 6.476, 6.539], [6.206, 8.889, 5.056], [8.822, 0.872, 3.506], [4.742, 9.576, 7.858], [4.357, 3.325, 3.541], [7.747, 3.653, 3.808], [7.663, 3.834, 8.095], [2.511, 5.531, 8.679], [7.931, 8.891, 8.144], [10.322, 3.825, 9.293], [9.585, 5.673, 4.028], [0.246, 5.269, 1.146], [2.202, 4.929, 5.722], [1.354, 0.072, 2.637], [10.11, 0.556, 8.502]]}}, "run_times": ["r²SCAN response to a field in our DFT code, 4 runs (98 to 100 atoms): 26 to 33 s each on one H100."]}